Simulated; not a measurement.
{"formula": "C13H14FNO7S", "space_group": "P2_1", "property": "refractive index and optical absorption", "method": {"name": "r²SCAN+rVV10 by independent particles, moved to HSE06's gap, without excitons, local fields, phonons or spin–orbit coupling", "program": "dft", "known_error": "In our tests on three crystals of molecules or rare-gas atoms the refractive index was 6 to 9% too high, partly because their relaxed cells are denser than the measured ones."}, "notes": ["Local fields, which are strong in a molecule or a molecular ion, would lower the index most along its bonds, and can halve the birefringence, though they hardly changed a carbonate's.", "The onsets rest on HSE06's gap, which is too narrow in such crystals, and leave out excitons, which lower a real edge and so take back much of that error, or reverse it. In our two tests, that gap lay 0.3 and 0.4 eV above the measured edge of absorption.", "Coordinates of k are in the reciprocal axes of the conventional cell.", "The remaining notes are on the crystal's structure and ground state.", "In a crystal of molecules, the gap in r²SCAN+rVV10 was typically 35 to 45% narrower than by G₀W₀ in our tests."], "structure": {"cell": {"a": 6.487, "b": 12.396, "c": 8.456, "beta": 95.93}, "sites": [["C", "2a", 0.0902, 0, 0.1903], ["C", "2a", 0.1032, 0.025, 0.3498], ["C", "2a", 0.1098, 0.893, 0.1405], ["C", "2a", 0.1349, 0.9434, 0.4635], ["C", "2a", 0.1335, 0.8113, 0.2514], ["C", "2a", 0.144, 0.8352, 0.4142], ["C", "2a", 0.1615, 0.9695, 0.6327], ["C", "2a", 0.3264, 0.3948, 0.3718], ["C", "2a", 0.3386, 0.3071, 0.4745], ["C", "2a", 0.3437, 0.4999, 0.4282], ["C", "2a", 0.3665, 0.3246, 0.6374], ["C", "2a", 0.3739, 0.518, 0.5913], ["C", "2a", 0.3837, 0.4298, 0.6919], ["H", "2a", 0.0837, 0.1071, 0.3888], ["H", "2a", 0.1083, 0.8747, 0.015], ["H", "2a", 0.1464, 0.7279, 0.2153], ["H", "2a", 0.172, 0.7869, 0.6253], ["H", "2a", 0.1709, 0.3205, 0.1767], ["H", "2a", 0.1971, 0.0838, 0.7835], ["H", "2a", 0.2546, 0.4441, 0.1379], ["H", "2a", 0.3263, 0.2257, 0.4281], ["H", "2a", 0.289, 0.7182, 0.8828], ["H", "2a", 0.3301, 0.5675, 0.3465], ["H", "2a", 0.3742, 0.2582, 0.721], ["H", "2a", 0.3854, 0.5988, 0.6401], ["H", "2a", 0.4208, 0.3348, 0.161], ["H", "2a", 0.511, 0.6709, 0.9342], ["O", "2a", -0.0011, 0.701, 0.8649], ["O", "2a", 0.1313, 0.5691, 0.0633], ["O", "2a", 0.1716, 0.8994, 0.7375], ["O", "2a", 0.166, 0.7539, 0.5179], ["O", "2a", 0.1784, 0.0732, 0.6651], ["O", "2a", 0.235, 0.1138, 0.9672], ["O", "2a", 0.4347, 0.7237, 0.8665], ["N", "2a", 0.2923, 0.3743, 0.2009], ["S", "2a", 0.0447, 0.1025, 0.0477], ["F", "2a", 0.4096, 0.4467, 0.8502]], "relaxed_in": "r²SCAN+rVV10", "starting_structure": "a measured one from the Crystallography Open Database"}, "values": {"refractive_index_at_long_wavelengths": 1.74, "electronic_permittivity": 3.04, "refractive_index_at_589_nm": 1.78, "refractive_index_at_589_nm_by_polarisation": {"along a": 1.55, "along b": 1.86, "perpendicular to the ab plane": 1.92}, "birefringence_at_long_wavelengths": 0.324, "birefringence_at_589_nm": 0.366, "abbe_number": 24, "onset_of_direct_absorption_at_1_per_μm_eV": 4.43, "onset_above_band_gap_eV": 0.07, "onset_of_direct_absorption_at_10_per_μm_eV": 4.43, "direct_absorption_at_589_nm_per_μm": 0, "efficiency_of_an_ideal_solar_cell_0.5_μm_thick_by_direct_absorption_percent": 0.0}, "ground_state": {"method": "r²SCAN+rVV10", "program": "dft", "energy_above_hull_meV_per_atom": 184, "magnetic_order": "none"}, "notes_on_the_results": {"notes": ["Every transition is moved up by 0.83 eV, which makes the least direct gap 4.43 eV, as in HSE06. The band gap in HSE06 is 4.36 eV, and without phonons nothing is absorbed between the two.", "The transition across r²SCAN+rVV10's least direct gap, at the zone-boundary point k = (0.5, 0, −0.5), is weak: its Kane energy 2|p|²/m is 0.56 eV, as a mean over polarisations. Several states lie at each end, and the Kane energy is summed over those at one end. The first transition at that point whose mean Kane energy is 1 eV or more lies 0.92 eV higher. But absorption is strong just above that gap, so the transition across the least direct gap doesn't describe the edge.", "Up to 11 eV, the mean ε₂, smoothed by 0.1 eV, has 5 peaks, of which the lowest in energy and the most prominent are 3.3 at 5.4 eV, 4.2 at 5.8 eV, 3.7 at 6.2 eV and 1.2 at 9.0 eV.", "The remaining notes are on the crystal's structure and ground state.", "Its volume ends 6% smaller than in the measured structure from which it began. The calculation leaves out thermal and zero-point expansion."]}, "run_times": {"this_property": ["HSE06 single point with band energies (74 atoms, 12 k-points, bands at 6 k-points): 53 s on 32 vCPUs (Intel Xeon).", "r²SCAN+rVV10 single point with independent-particle optics (74 atoms, 36 k-points, 18-point k-mesh for the optics, 296 bands, k·p interpolation between the k-points): 97 s on 16 vCPUs (Intel Xeon).", "r²SCAN+rVV10 single point with independent-particle optics (74 atoms, 36 k-points, 1 k-point for the optics, 109 empty bands): 96 s on 16 vCPUs (Intel Xeon).", "Together these used 80 vCPU-minutes."]}}